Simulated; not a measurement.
{"formula": "TiCu5Zn4", "space_group": "P4/mmm", "property": "relaxed structure and formation energy", "method": {"name": "r²SCAN", "program": "dft", "known_error": "On alloys and other crystals with few anions or none in our tests, it missed measured formation enthalpies by 0.05 eV per atom and volumes by 1.5% on average. Its competing phases and elements may have used any of our builds. Put on one zero, their energies agreed within 0.13 meV per atom in nine of ten, but about one magnetic run in fifty ended in another state."}, "notes": ["A learned potential took the relaxation's first steps, and DFT finished it. No distortion of lower symmetry was looked for, except any that an order of spins or orbitals brings, so the crystal may be unstable against one.", "The hull is built from a list of measured and predicted phases of these elements, in the same method. Most of those were relaxed by a learned potential and then loosely by DFT, which in a few left the potential's cell as it was.", "In our tests the cohesive energies of 22 transition metals missed by 0.4 eV per atom on average, and a compound carries its elements' errors in proportion.", "The states at the Fermi level are averaged over about 0.1 eV.", "A label such as Cu1 counts that element's sites, in the structure's order.", "The formation energy is relative to ω-Ti (lower in r²SCAN than its usual form), fcc Cu and hcp Zn.", "Our list of phases has no other structure of this formula, so none was compared.", "r²SCAN can give a metal moments that are too large, or that the real one lacks, and can choose the wrong order."], "caution": "Some of these results are doubtful; see the notes after them.", "values": {"formation_energy_eV_per_atom": -0.113, "energy_above_hull_meV_per_atom": 31, "cohesive_energy_eV_per_atom": 3.12, "band_gap_eV": 0.0, "states_at_fermi_level_per_eV_per_atom": 0.36, "unenhanced_sommerfeld_coefficient_mJ_per_K2_per_mol_of_atoms": 0.85, "density_g_per_cm3": 8.13, "volume_Å3_per_atom": 12.81, "magnetic_order": "antiferromagnetic", "kind_of_order_is_decided_in_this_method": false, "net_moment_μB_per_formula_unit": 0.0, "dimensions_of_bonding": 3, "is_polar": false, "nearest_neighbours_Å": {"Cu–Zn": 2.51, "Ti–Cu": 2.69}, "neighbours": {"Ti": "8 Cu at 2.69 Å and 4 Ti at 2.85 Å", "Cu1": "8 Zn at 2.53 Å and 4 Cu at 2.85 Å", "Cu2": "4 Zn at 2.51 Å, 4 Ti at 2.69 Å and 4 Cu at 2.85 Å", "Cu3": "8 Zn (4 at 2.53 and 4 at 2.54 Å) and 4 Cu at 2.85 Å", "Zn1": "8 Cu (4 at 2.51 and 4 at 2.54 Å) and 4 Zn at 2.85 Å", "Zn2": "8 Cu at 2.53 Å and 4 Zn at 2.85 Å"}, "shortest_distances_of_other_pairs_Å": {"Ti–Zn": 3.28}, "lowest_mixture_of_other_formulas": [{"formula": "Cu3Zn", "space_group": "Pm-3m", "share_of_atoms": 0.632, "formation_energy_eV_per_atom": -0.076, "structure_is_by_analogy": true}, {"formula": "TiZn2", "space_group": "P6_3/mmc", "share_of_atoms": 0.3, "formation_energy_eV_per_atom": -0.29, "structure_is_from": "the Materials Project"}, {"formula": "Cu5Zn8", "space_group": "I-43m", "share_of_atoms": 0.068, "formation_energy_eV_per_atom": -0.126, "structure_is_from": "the Materials Project"}], "energy_above_that_mixture_meV_per_atom": 31}, "structure": {"cell": {"a": 2.851, "c": 15.75}, "sites": [["Ti", "1a", 0, 0, 0], ["Cu", "1d", 0.5, 0.5, 0.5], ["Cu", "2h", 0.5, 0.5, 0.1126], ["Cu", "2h", 0.5, 0.5, 0.306], ["Zn", "2g", 0, 0, 0.208], ["Zn", "2g", 0, 0, 0.4031]], "relaxed_in": "r²SCAN", "before_relaxation": {"source": "a calculated one from the Alexandria database", "space_group": "P4/mmm", "cell": {"a": 2.937, "c": 15.485}, "sites": [["Ti", "1a", 0, 0, 0], ["Cu", "1d", 0.5, 0.5, 0.5], ["Cu", "2h", 0.5, 0.5, 0.1104], ["Cu", "2h", 0.5, 0.5, 0.3056], ["Zn", "2g", 0, 0, 0.2061], ["Zn", "2g", 0, 0, 0.4029]]}}, "notes_on_the_results": {"notes": ["The magnetic order is undecided, since the lowest states are too close to rank with confidence."]}, "run_times": {"relaxation_and_ground_state": ["The learned potential PET-MAD, first guess at the structure, which DFT may not use (10 atoms): 14 s on 4 vCPUs (AMD EPYC).", "r²SCAN single point, 6 runs (10 atoms): from 8 s (64 k-points, spin-polarised) to 35 s (676 k-points, spin-polarised) on 4 vCPUs (AMD EPYC), summing to 2.0 min.", "r²SCAN single point, 9 runs (spin-polarised): from 11 s (10 atoms, 784 k-points, light settings) to 82 s (40 atoms, 128 k-points, light settings) on 16 vCPUs (AMD EPYC), summing to 6.2 min.", "r²SCAN relaxation, 3 runs (spin-polarised): from 12 s (10 atoms, 324 k-points, 5 steps) to 44 s (20 atoms, 338 k-points, 6 steps) on 16 vCPUs (AMD EPYC), summing to 72 s.", "r²SCAN single point, 2 runs (20 atoms, spin-polarised, light settings): 23 s (200 k-points) and 34 s (196 k-points) on 16 vCPUs (AMD EPYC).", "r²SCAN single point with band energies (20 atoms, 338 k-points, bands at 126 k-points, spin-polarised): 48 s on 16 vCPUs (AMD EPYC).", "Together these used 2.6 vCPU-hours."]}}